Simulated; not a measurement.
{"material": "amorphous La₂Si₂O₇", "defect": "Gd in place of La", "method": "These results are calculated by density functional theory, in the hybrid HSE06 unless a key names another functional. The film is modelled by 6 periodic cells, with no surface, which were chosen from 8 for a low energy, a wide gap and few dangling bonds. First the learned potential PET-MAD-S 1.6 quenched them from the melt at about 70 K/ps, with springs to keep hot anions from pairing. r²SCAN then aged each by keeping whichever of over 100 local disturbances lowered it, and r²SCAN+rVV10 relaxed it to zero stress. Plain r²SCAN then relaxed its atoms once more. Each site is a random La atom of a cell. The film only relaxes about the defect, and isn't melted or annealed with it, so an impurity that was there during growth may be bonded otherwise. Our plane-wave PAW DFT code relaxed each charge at fixed volume and spin, first in r²SCAN (500 eV) from distorted starts and from the neighbouring charges' structures, and then in HSE06 (450 eV) from the best of those, at Γ. Spin–orbit coupling and zero-point motion are left out. Charged cells have Kumagai and Oba's correction, and vertical levels that of Gake et al., both in our own code, with the film's dielectric constants from perturbation theory in r²SCAN, at Γ in one to three of its cells.", "known_error": "In our tests, mostly on vacancies, H and main-group guests in oxides and nitrides, a site's thermodynamic level in HSE06 moved by 0.05 eV in VASP at the same structures (root mean square), by 0.2 in a cell four times as large, and by 0.2 with 60% more starts, which moved a mean of six sites by 0.1. Most hardly moved, and a few by 1 eV or more. Those starts moved HSE06's vertical levels by 0.4 eV, and formation energies in both HSE06 and r²SCAN by 0.2, apart from two sites in Si₃N₄. Where we compared them, HSE06's gaps of such cells lay from about 1.5 eV under measured ones (SiO₂ and AlN) to about 1 over (Nb₂O₅), so whether a level near an edge is in a real film's gap isn't settled.", "check_against_measurements": "In HSE06, eleven vertical levels in amorphous oxides were 0.9 eV from measured absorption, photoemission and detrapping energies (root mean square), which misses our bar of 0.6, though an absorption also has the attraction that these leave out. The error in a change was 1.2 eV, against 2.1 for predicting none. HSE06's thermodynamic levels in two silicate glasses failed against redox potentials in melts: under 80% of pairs were in order, and changes were worse than predicting none. A melt compensates each charge and these cells don't, and the errors follow the defect's charge, by about 1 eV for each unit.", "warnings": ["Where a relaxed state has an unpaired hole on the film's anions, its spin was only tried parallel to the 4f shell's."], "definitions": "A level is the Fermi level at which two relaxed charges are equal in energy, whatever barrier lies between them. A vertical level keeps the atoms of its first charge, and has no attraction between electron and hole. Each method's edges are its own highest filled and lowest empty levels of the same cell with nothing added. They can be tail states, and they and the film's own traps can lie on the miscoordinated atoms that a fast quench leaves. U is the level at which a charge gains an electron less that at which it loses one. It is given only at sites where every carrier is on or beside the defect, and the spin on the Gd changes in both steps with no bond between anions made or broken, so its mean needn't be the difference of the mean levels. A carrier counts as spread if under about half of it lies in a sphere of 15 atoms' volume. So small a cell can't hold a shallow, hydrogen-like state. A state with no unpaired electron is spin-restricted. Each method has its own state of each charge, which is the lowest that it found, except that one with a spread carrier has to be 0.7 eV lower to count, and one with a carrier trapped elsewhere 0.5 eV. Charges that weren't tried can be lower, as the film itself can trap further carriers. A bond is any contact within 0.45 Å of the covalent radii's sum that no third atom bridges at over 80°. Formation energies have the Fermi level at the method's own valence edge, and exchange atoms with hcp Gd and double hcp La. They leave out what the glass itself gained, where undoing the defect shows a gain. If the Gd held all the change, its formal valence would be the charge plus 3. An atom's spin or share is that in its Voronoi cell.", "charges_tried": ["+1", "0", "−1"], "site": "4 of 6", "place_angstrom": [5.4, 6.69, 3.81], "bonds_of_the_La_that_was_there_in_r2scan": "O at 2.27, O at 2.34, O at 2.48, O at 2.50, O at 2.61, O at 2.86, O at 3.15 Å", "the_host_cells_atoms_by_number_of_bonds_in_r2scan": {"La": {"7": 9, "8": 11}, "O": {"2": 6, "3": 37, "4": 27}, "Si": {"4": 20}}, "structure_before_relaxing_made_from_the_r2scan_host": {"lattice_angstrom": [[11.594, 0.433, 0.045], [0.423, 11.785, 0.27], [0.039, 0.266, 11.547]], "positions_angstrom": {"La1": [11.69, 1.93, 10.13], "La2": [5.54, 3.78, 9.03], "La3": [1.68, 7.11, 2.46], "La4": [2.42, 5.55, 10.55], "La5": [10.77, 10.12, 4.49], "La6": [8.14, 5.8, 6.64], "La7": [7.86, 1.91, 0.59], "La8": [6.94, 9.87, 1.71], "La9": [2.31, 8.51, 5.87], "La10": [8.22, 9.17, 9.61], "La11": [11.23, 7.42, 8.13], "La12": [4.3, 11.31, -0.35], "La13": [8.88, 5.69, 10.52], "La14": [5.72, 9.76, 6.34], "La15": [11.24, 1.86, 6.17], "La16": [9.52, 6.13, 2.95], "La17": [7.69, 0.69, 6.08], "La18": [2.5, 3.75, 3.77], "La19": [3.79, 1.37, 6.9], "O20": [11.83, 5.57, 4.06], "O21": [1.17, 5.06, 8.59], "O22": [5.04, 6.18, 0.65], "O23": [7.42, 1.89, 9.53], "O24": [5.51, 12.78, 9.32], "O25": [6.96, 2.61, 4.5], "O26": [6.04, 2.8, 6.89], "O27": [5.96, 5.86, 8.06], "O28": [0.39, 9.15, 11.38], "O29": [3.55, 8.46, 3.29], "O30": [6.94, 7.68, 5.48], "O31": [5.33, 1.5, 0.43], "O32": [8.02, 8.3, 3.1], "O33": [1.81, 0.94, 11.66], "O34": [9.4, 1.95, 4.73], "O35": [0.67, 3.67, 10.91], "O36": [2.05, 1.39, 5.09], "O37": [5.17, 3.83, 1.8], "O38": [0.91, 8.43, 4.11], "O39": [6.08, 4.99, 5.26], "O40": [8.93, 7.01, 8.53], "O41": [1.37, 4.0, 6.07], "O42": [10.89, 7.77, 1.8], "O43": [10.59, 5.49, 6.58], "O44": [0.71, 11.15, 8.43], "O45": [10.34, 11.55, 6.72], "O46": [8.82, 4.54, 4.57], "O47": [3.11, 2.29, 1.72], "O48": [8.54, 3.02, 2.39], "O49": [0.53, 2.5, 1.81], "O50": [6.31, 8.57, 8.31], "O51": [4.29, 7.69, 7.0], "O52": [1.46, 4.9, 1.29], "O53": [5.73, 9.53, 3.85], "O54": [9.49, 2.04, 7.83], "O55": [4.49, 10.74, 1.95], "O56": [4.0, 3.8, 10.99], "O57": [3.32, 5.77, 3.69], "O58": [3.26, 3.56, 8.01], "O59": [9.45, 9.68, 0.51], "O60": [6.91, 4.52, 11.41], "O61": [11.02, 10.83, 2.35], "O62": [8.01, 4.22, 8.55], "O63": [0.96, 11.17, 5.2], "O64": [8.16, 10.04, 5.28], "O65": [7.0, 11.34, 10.95], "O66": [2.44, 0.51, 9.03], "O67": [9.53, 3.19, 10.31], "O68": [7.12, 7.39, 10.9], "O69": [3.52, 10.73, 4.56], "O70": [10.12, 7.74, 10.82], "O71": [5.87, 11.94, 6.24], "O72": [5.31, 8.88, 0.04], "O73": [7.66, 11.35, 8.43], "O74": [1.63, 0.33, 2.7], "O75": [1.45, 7.59, 9.46], "O76": [4.32, 2.97, 4.97], "O77": [2.56, 7.76, 11.76], "O78": [3.18, 10.48, 7.41], "O79": [0.26, 9.03, 6.87], "O80": [9.88, 0.77, 11.46], "O81": [1.09, 6.57, 6.18], "O82": [2.54, 9.91, 10.04], "O83": [10.27, 9.83, 8.85], "O84": [8.49, 11.58, 1.96], "O85": [7.05, 5.7, 2.22], "O86": [4.61, 7.21, 9.77], "O87": [10.37, 4.9, 1.03], "O88": [0.79, 2.45, 7.99], "O89": [9.53, 7.72, 5.08], "Si90": [0.27, 3.86, 0.87], "Si91": [10.62, 8.49, 0.39], "Si92": [7.01, 12.23, 9.6], "Si93": [9.93, 11.14, 1.26], "Si94": [1.67, 3.8, 7.73], "Si95": [8.14, 8.49, 4.73], "Si96": [11.13, 10.62, 7.77], "Si97": [1.75, 8.6, 10.66], "Si98": [2.35, 10.9, 8.71], "Si99": [4.25, 9.9, 3.3], "Si100": [8.48, 3.08, 3.99], "Si101": [5.8, 3.42, 5.39], "Si102": [5.27, 7.3, 8.23], "Si103": [6.13, 5.0, 1.11], "Si104": [5.52, 7.63, 11.11], "Si105": [1.83, 0.02, 4.26], "Si106": [8.7, 2.83, 8.96], "Si107": [11.91, 5.7, 5.68], "Si108": [1.73, 1.4, 1.53], "Si109": [4.41, 2.76, 0.8], "Gd110": [5.4, 6.69, 3.81]}}, "gap_in_hse06_ev": 5.71, "gap_in_r2scan_ev": 4.49, "levels": [{"charges": "+1/0", "above_valence_edge_in_hse06_ev": 1.15, "below_conduction_edge_in_hse06_ev": 4.56, "above_valence_edge_in_r2scan_ev": 0.37, "notes_on_hse06": ["Here a carrier lies mainly on the film's atoms beyond the defect's first neighbours at charge +1, in a trap that the film has anyway or that the defect made."]}, {"charges": "0/−1", "above_valence_edge_in_hse06_ev": 5.15, "below_conduction_edge_in_hse06_ev": 0.56, "above_valence_edge_in_r2scan_ev": 4.26, "notes_on_hse06": ["Here a carrier lies mainly on the film's atoms beyond the defect's first neighbours at charge −1, in a trap that the film has anyway or that the defect made."]}], "states_in_hse06": [{"charge": "+1", "unpaired_electrons": 8, "carriers": "some trapped elsewhere in the film", "lowest_of_the_charges_tried_at_fermi_levels": "below 1.15 eV", "formation_energy_in_r2scan_ev": -0.07, "correction_included_in_hse06_ev": 0.1, "bonds_of_the_added_Gd": "O at 2.21, O at 2.25, O at 2.33, O at 2.35, O at 2.40, O at 2.77 Å", "atoms_with_most_spin": [{"atom": "Gd110", "spin": 6.99}, {"atom": "O38", "spin": 0.49, "from_the_added_atom_angstrom": 4.7, "bonds": "La at 2.32, La at 2.32, La at 2.33 Å"}, {"atom": "O29", "spin": 0.48, "from_the_added_atom_angstrom": 4.2, "bonds": "Si at 1.62, La at 2.41 Å"}], "other_minima": [{"uncorrected_energy_over_this_in_hse06_ev": 0.21, "unpaired_electrons": 8}, {"uncorrected_energy_over_this_in_hse06_ev": 0.84, "unpaired_electrons": 8, "carriers": "on or beside the defect"}, {"uncorrected_energy_over_this_in_hse06_ev": 0.96, "unpaired_electrons": 8}], "unpaired_electrons_tried_in_either_method": [8], "starts": {"HSE06": 4, "r²SCAN": 12}, "largest_force_ev_per_angstrom": 0.022, "relaxed_positions_of_atoms_that_moved_over_0.15_angstrom": {"La5": [10.92, 10.04, 4.51], "La8": [6.96, 9.81, 1.56], "La9": [2.48, 8.35, 6.08], "La14": [5.67, 9.61, 6.35], "La17": [7.61, 0.55, 5.97], "O21": [1.28, 5.12, 8.48], "O27": [6.1, 5.81, 8.26], "O29": [2.73, 9.27, 2.46], "O32": [7.62, 8.21, 3.11], "O34": [9.33, 2.06, 4.96], "O38": [1.4, 8.62, 4.04], "O39": [6.04, 4.95, 5.41], "O48": [8.66, 3.03, 2.51], "O49": [0.47, 2.51, 1.67], "O51": [4.36, 7.52, 7.15], "O53": [4.68, 8.7, 4.24], "O54": [9.81, 1.96, 8.24], "O55": [4.95, 10.66, 2.35], "O57": [3.44, 5.9, 3.65], "O62": [8.08, 4.08, 8.52], "O63": [0.81, 11.34, 5.1], "O64": [7.98, 10.04, 5.14], "O67": [9.46, 3.26, 10.5], "O68": [7.12, 7.61, 11.07], "O71": [5.82, 11.8, 6.25], "O72": [5.12, 8.95, 0.12], "O78": [3.19, 10.31, 7.47], "O81": [0.99, 6.63, 6.03], "O85": [7.0, 5.62, 2.36], "O89": [9.58, 7.89, 4.81], "Si99": [3.96, 9.87, 3.34], "Si102": [5.38, 7.24, 8.36], "Si106": [8.77, 2.76, 9.12], "Gd110": [5.57, 6.54, 3.95]}}, {"charge": "0", "unpaired_electrons": 7, "carriers": "on or beside the defect", "lowest_of_the_charges_tried_at_fermi_levels": "above 1.15 eV and below 5.15 eV", "formation_energy_in_r2scan_ev": 0.3, "bonds_of_the_added_Gd": "O at 2.21, O at 2.23, O at 2.31, O at 2.33, O at 2.33 Å", "atoms_with_most_spin": [{"atom": "Gd110", "spin": 6.99}], "unpaired_electrons_tried_in_either_method": [7], "starts": {"HSE06": 1, "r²SCAN": 16}, "largest_force_ev_per_angstrom": 0.048, "relaxed_positions_of_atoms_that_moved_over_0.15_angstrom": {"La3": [1.79, 7.37, 2.26], "La5": [10.9, 10.01, 4.45], "La9": [2.32, 8.33, 6.01], "La14": [5.54, 9.65, 6.14], "La17": [7.59, 0.56, 6.0], "La18": [2.54, 3.99, 3.71], "O29": [2.95, 9.38, 2.05], "O34": [9.31, 2.08, 4.97], "O36": [2.08, 1.27, 5.24], "O38": [1.16, 8.46, 4.12], "O46": [8.69, 4.64, 4.57], "O47": [3.11, 2.45, 1.7], "O50": [6.35, 8.6, 8.16], "O53": [4.99, 8.81, 3.78], "O54": [9.78, 1.99, 8.19], "O55": [5.04, 10.93, 2.19], "O57": [3.38, 6.05, 3.65], "O63": [0.85, 11.25, 5.07], "O64": [7.93, 10.05, 5.17], "O67": [9.47, 3.29, 10.47], "O68": [7.13, 7.58, 10.95], "O69": [3.43, 10.64, 4.46], "O74": [1.73, 0.5, 2.73], "O75": [1.45, 7.62, 9.29], "O77": [2.59, 7.61, 11.54], "Si99": [4.05, 9.94, 3.03], "Gd110": [5.54, 6.55, 3.87]}}, {"charge": "−1", "unpaired_electrons": 8, "carriers": "some trapped elsewhere in the film", "lowest_of_the_charges_tried_at_fermi_levels": "above 5.15 eV", "formation_energy_in_r2scan_ev": 4.56, "correction_included_in_hse06_ev": 0.13, "bonds_of_the_added_Gd": "O at 2.21, O at 2.31, O at 2.39, O at 2.49, O at 2.50, O at 3.00 Å", "atoms_with_most_spin": [{"atom": "Gd110", "spin": 7.24}, {"atom": "La14", "spin": 0.23, "from_the_added_atom_angstrom": 3.7, "bonds": "O at 2.25, O at 2.43, O at 2.49, O at 2.50, O at 2.63, O at 2.79, O at 2.80, O at 3.03 Å"}, {"atom": "La9", "spin": 0.16, "from_the_added_atom_angstrom": 3.8, "bonds": "O at 2.27, O at 2.30, O at 2.37, O at 2.40, O at 2.58, O at 2.92 Å"}], "other_minima": [{"uncorrected_energy_over_this_in_hse06_ev": 0.09, "unpaired_electrons": 8}], "unpaired_electrons_tried_in_either_method": [8], "starts": {"HSE06": 3, "r²SCAN": 16}, "largest_force_ev_per_angstrom": 0.039, "relaxed_positions_of_atoms_that_moved_over_0.15_angstrom": {"La5": [10.85, 9.98, 4.49], "La7": [7.9, 2.02, 0.69], "La9": [2.38, 8.29, 5.95], "La14": [5.57, 9.55, 6.26], "La17": [7.59, 0.49, 5.97], "O20": [11.73, 5.42, 4.09], "O22": [5.08, 6.27, 0.8], "O27": [6.04, 5.82, 8.2], "O29": [3.73, 8.39, 2.89], "O32": [8.14, 8.39, 3.08], "O34": [9.31, 2.03, 4.96], "O38": [1.1, 8.45, 4.08], "O48": [8.63, 3.03, 2.54], "O51": [4.2, 7.54, 7.26], "O53": [5.77, 9.66, 3.78], "O54": [9.8, 2.0, 8.21], "O60": [6.99, 4.63, 11.6], "O63": [0.82, 11.24, 5.08], "O66": [2.53, 0.4, 8.94], "O67": [9.48, 3.3, 10.48], "O68": [7.15, 7.49, 11.01], "O69": [3.37, 10.57, 4.44], "O71": [5.8, 11.79, 6.26], "O78": [3.12, 10.31, 7.37], "O81": [0.95, 6.51, 6.13], "O85": [7.01, 5.77, 2.43], "O86": [4.66, 7.17, 9.91], "Si102": [5.31, 7.25, 8.38], "Si103": [6.14, 5.09, 1.27], "Gd110": [5.24, 6.71, 3.93]}}]}